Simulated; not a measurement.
{"formula": "NiRh4Zn3", "space_group": "Pmmm", "property": "plasma frequency and Fermi velocity", "method": {"name": "r²SCAN", "program": "The DFT code and BoltzTraP2 26.3.1", "known_error": "In our tests on 28 metals, its plasma frequencies missed the measured ones by 13% in the median and were mostly too high, most of all in the magnets Fe and FeSn, at 1.7 and 2.6 times the measured."}, "notes": ["BoltzTraP2 interpolated the bands from 3168 irreducible k-points. The sums over the Fermi surface are at 300 K, without spin–orbit coupling. The plasma frequency is Drude's, unscreened. All electrons are taken to have one mean free path λ, which isn't calculated. Correlations that make electrons heavier are left out.", "These are the figures of the magnetic order that is given, and can change much with that order.", "The remaining notes are on the crystal's structure and ground state.", "r²SCAN can give a metal moments that are too large, or that the real one lacks, and can choose the wrong order."], "values": {"plasma_frequency_eV": 4.35, "rms_fermi_velocity_1e5_m_per_s": 3.91, "resistivity_times_mean_free_path_1e-16_ohm_m2": 11.2, "lowest_plasma_frequency_eV": 2.36, "highest_plasma_frequency_eV": 5.74, "resistivity_times_mean_free_path_along_best_axis_1e-16_ohm_m2": 6.55, "resistivity_times_mean_free_path_along_worst_axis_1e-16_ohm_m2": 33.0}, "structure": {"cell": {"a": 2.975, "b": 4.193, "c": 8.405}, "sites": [["Ni", "1a", 0, 0, 0], ["Rh", "1f", 0.5, 0.5, 0], ["Rh", "1h", 0.5, 0.5, 0.5], ["Rh", "2s", 0.5, 0, 0.2445], ["Zn", "1c", 0, 0, 0.5], ["Zn", "2r", 0, 0.5, 0.249]], "relaxed_in": "r²SCAN", "starting_structure": "a calculated one from the Alexandria database"}, "ground_state": {"method": "r²SCAN", "program": "dft", "energy_above_hull_meV_per_atom": 32, "magnetic_order": "antiferromagnetic"}, "notes_on_the_results": {"notes": ["The plasma frequency is 5.74 eV along a, 4.28 along b and 2.36 along c, with a root mean square of 4.35. On their own k-mesh, these sums have 0.62 states per eV and atom at the Fermi level.", "The resistivity times λ is 6.55 × 10⁻¹⁶ Ω m² along a, 11.9 along b and 33.0 along c, with a harmonic mean of 11.2."]}, "run_times": {"this_property": ["r²SCAN single point with band energies, 21 runs (16 atoms, 432 k-points, spin-polarised): from 55 s (bands at 192 k-points) to 99 s (bands at 320 k-points) on 16 vCPUs (AMD EPYC), summing to 24 min.", "BoltzTraP2, band interpolation and Boltzmann transport, 4 runs (16 atoms, 32 bands): from 8 s (84 irreducible k-points) to 30 s (1,230 irreducible k-points) on 4 vCPUs (AMD EPYC), summing to 63 s.", "BoltzTraP2, band interpolation and Boltzmann transport (16 atoms, 32 bands, 3,168 irreducible k-points): 53 s on 32 vCPUs (AMD EPYC).", "Together these used 6.9 vCPU-hours."]}}